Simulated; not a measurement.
{"formula": "HfZr3Ni2", "space_group": "P4mm", "property": "magnetic ground state among collinear orders", "method": {"name": "r²SCAN", "program": "dft", "known_error": "On metals of V to Ni other than oxides and halides in our tests, it told rightly whether a magnet has a net moment or is an antiferromagnet in 82 of 96, made strong magnets' net moments 14% too large on average, and gave moments to 13 of 22 that have no magnetic order. Its competing phases and elements may have used any of our builds. Put on one zero, their energies agreed within 0.13 meV per atom in nine of ten, but about one magnetic run in fifty ended in another state."}, "notes": ["The moments are spins alone, and a site's is that within a sphere whose radius is about 0.4 of its atom's shortest bond.", "A label such as Ni1 counts that element's sites, in the structure's order.", "Plain r²SCAN's moments in the antiferromagnetic metals that we tested were about right where the measured ones are large, but 1 to 2 μB too high where those are about 2 μB or less. Plain r²SCAN also gives moments, small or large, to many metals that have no magnetic order."], "caution": "Some of these results are doubtful; see the notes after them.", "structure": {"cell": {"a": 3.211, "c": 10.667}, "sites": [["Hf", "1a", 0, 0, 0], ["Zr", "1a", 0, 0, 0.3001], ["Zr", "1b", 0.5, 0.5, 0.4998], ["Zr", "1b", 0.5, 0.5, 0.8041], ["Ni", "1a", 0, 0, 0.6496], ["Ni", "1b", 0.5, 0.5, 0.1441]], "relaxed_in": "r²SCAN", "starting_structure": "a calculated one from the Open Quantum Materials Database"}, "values": {"magnetic_order": "antiferromagnetic", "kind_of_order_is_decided_in_this_method": true, "net_moment_μB_per_formula_unit": 0.0, "site_moments_μB": {"Ni1": [0.3, -0.3], "Ni2": [0.28, -0.28]}, "list_of_orders": [{"order": "the ground state's order (spins opposed in all of the Ni1–Ni1 pairs at 3.21 Å)", "energy_meV_per_magnetic_atom": -4.8}, {"order": "no moments", "energy_meV_per_magnetic_atom": 0}]}, "ground_state": {"method": "r²SCAN", "program": "dft", "energy_above_hull_meV_per_atom": 72}, "notes_on_the_results": {"notes": ["By their coarse meshes of k-points, the list's energies can be several meV off.", "Another structure of this formula, one from OQMD in space group Fmm2, lies 60 meV per atom below the crystal.", "Spins are opposed in all of the Ni1–Ni1 pairs at 3.21 Å and in all of the Ni2–Ni2 pairs at 3.21 Å. The spins form alternating (110) layers, 2.3 Å apart. Only some starts reach its moments, and DFT often gives such a metal moments that the real one lacks, so this one's may not be real.", "This is the lowest state found from eight collinear starts. The list's distances and energies, per Ni, are from rougher runs with fewer k-points, on the structure relaxed from parallel spins. With the two compared states relaxed and with the full k-points, this state lies 5.2 meV per Ni below the state without moments.", "Its bands and formation energy have no values with spin–orbit coupling, since the further runs for that didn't find the crystal's magnetic state again.", "The sizes of their spin moments in μB with the coupling, and in brackets without it, are: Ni 0.23 (0.24)."]}}